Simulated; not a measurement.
{"formula": "NiRh2Ir", "space_group": "Pmmm", "property": "relaxed structure and formation energy", "method": {"name": "r²SCAN", "program": "dft", "known_error": "On magnetic metals in our tests, it missed measured formation enthalpies by 0.08 eV per atom and volumes by 2% on average. Its competing phases and elements may have used any of our builds. Put on one zero, their energies agreed within 0.13 meV per atom in nine of ten, but about one magnetic run in fifty ended in another state."}, "notes": ["A learned potential took the relaxation's first steps, and DFT finished it. No distortion of lower symmetry was looked for, except any that an order of spins or orbitals brings, so the crystal may be unstable against one.", "The values with spin–orbit coupling rest on a further run, with no atom moved and the spins started along c. All the others leave it out.", "The hull is built from a list of measured and predicted phases of these elements, in the same method. Most of those were relaxed by a learned potential and then loosely by DFT, which in a few left the potential's cell as it was.", "In our tests the cohesive energies of 22 transition metals missed by 0.4 eV per atom on average, and a compound carries its elements' errors in proportion.", "The states at the Fermi level are averaged over about 0.1 eV.", "The formation energy is relative to ferromagnetic fcc Ni, fcc Rh and fcc Ir.", "Our list of phases has no other structure of this formula, so none was compared.", "r²SCAN can give a metal moments that are too large, or that the real one lacks, and can choose the wrong order."], "structure": {"cell": {"a": 2.679, "b": 3.741, "c": 5.257}, "sites": [["Ni", "1a", 0, 0, 0], ["Rh", "2t", 0.5, 0.5, 0.2457], ["Ir", "1c", 0, 0, 0.5]], "relaxed_in": "r²SCAN", "before_relaxation": {"source": "a calculated one from the Alexandria database", "space_group": "Pmmm", "cell": {"a": 2.704, "b": 3.772, "c": 5.318}, "sites": [["Ni", "1a", 0, 0, 0], ["Rh", "2t", 0.5, 0.5, 0.2455], ["Ir", "1c", 0, 0, 0.5]]}}, "values": {"formation_energy_eV_per_atom": 0.008, "energy_above_hull_meV_per_atom": 28, "cohesive_energy_eV_per_atom": 5.66, "band_gap_eV": 0.0, "states_at_fermi_level_per_eV_per_atom": 1.09, "unenhanced_sommerfeld_coefficient_mJ_per_K2_per_mol_of_atoms": 2.58, "density_g_per_cm3": 14.4, "volume_Å3_per_atom": 13.17, "magnetic_order": "antiferromagnetic", "kind_of_order_is_decided_in_this_method": true, "net_moment_μB_per_formula_unit": 0.0, "formation_energy_with_spin_orbit_eV_per_atom": 0.0, "band_gap_with_spin_orbit_eV": 0.0, "states_at_fermi_level_with_spin_orbit_per_eV_per_atom": 1.14, "dimensions_of_bonding": 3, "is_polar": false, "nearest_neighbours_Å": {"Rh–Rh": 2.58, "Ni–Ir": 2.63}, "neighbours": {"Ni": "2 Ir at 2.63 Å, 8 Rh at 2.64 Å and 2 Ni at 2.68 Å [cuboctahedron]", "Rh": "4 Rh (1 at 2.58, 1 at 2.67 and 2 at 2.68 Å), 4 Ni at 2.64 Å and 4 Ir at 2.66 Å [cuboctahedron]", "Ir": "2 Ni at 2.63 Å, 8 Rh at 2.66 Å and 2 Ir at 2.68 Å [cuboctahedron]"}, "lowest_mixture_of_other_formulas": [{"formula": "Rh2Ir", "space_group": "Immm", "share_of_atoms": 0.75, "formation_energy_eV_per_atom": -0.025, "structure_is_from": "Alexandria"}, {"formula": "Ni", "share_of_atoms": 0.25}], "energy_above_that_mixture_meV_per_atom": 28}, "run_times": {"relaxation_and_ground_state": ["The learned potential PET-OMat, first guess at the structure, which DFT may not use (4 atoms): 11 s on 4 vCPUs (AMD EPYC).", "r²SCAN single point, 14 runs: from 6 s (4 atoms, 600 k-points, light settings) to 44 s (8 atoms, 320 k-points, spin-polarised, light settings) on 4 vCPUs (Intel Xeon), summing to 3.5 min.", "r²SCAN single point, 2 runs (spin-polarised): 15 s (16 atoms, 160 k-points, light settings) and 21 s (8 atoms, 2,090 k-points) on 16 vCPUs.", "r²SCAN relaxation, 4 runs (spin-polarised): from 9 s (4 atoms, 700 k-points, 5 steps) to 22 s (4 atoms, 3,888 k-points, 5 steps) on 16 vCPUs, summing to 60 s.", "r²SCAN single point with band energies (8 atoms, 2,090 k-points, bands at 359 k-points, spin-polarised): 85 s on 16 vCPUs (Intel Xeon).", "r²SCAN single point with density of states (8 atoms, 192 k-points, 1,536-point k-mesh for the density of states, spin-polarised): 35 s on 16 vCPUs (Intel Xeon).", "r²SCAN+SOC single point with density of states (8 atoms, 192 k-points, 1,536-point k-mesh for the density of states): 32 s on 16 vCPUs (AMD EPYC).", "Together these used 81 vCPU-minutes."]}}